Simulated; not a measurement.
{"material": "amorphous SiO₂/largely crystalline HfO₂ with an oxide layer of Ho, at 10.9×10¹⁴ cations/cm²", "family": "thinner and thicker dipole layers between amorphous silica and largely crystalline hafnia", "design": {"dopant": "Ho", "codopant": null, "share": 50, "cations": 12}, "added_cations_1e14_per_cm2": {"Ho": 10.88}, "method": "Learned potentials made this structure. NEP89 quenched the two films, and PET-MAD relaxed them, and then, with every mass set to 25 u, melted the middle of the stack at 5000 K, held it at 3200 K for 4.5 ps, cooled it to 1400 K in 9 ps and then to 100 K, and relaxed it. r²SCAN in our DFT code at 500 eV (PAW, Γ point, dipole correction) then relaxed it for up to 12 steps, towards 0.12 eV/Å. Atoms tagged 0 stayed where the potentials put them, and those tagged 2 moved as one body. The undoped stacks' and crystalline oxides' values were calculated beforehand in our DFT code, with the same PAW files. A threshold shift is the vacuum step of a blank, which is the same stack with a layer of HfO₂, less this stack's. The learned potential is poor for open 4f shells, so it melted Y in place of Ho, and only the DFT relaxation tells the two apart. There Ho is trivalent, with its 4f electrons held in the core, so their levels are left out of the gap. The blank's layer has as many cations as this one. What HSE06 adds to the blank is taken from a blank with eight. No cell was tested for whether bonds still join the silica to the hafnia.", "check_against_measurements": "At this dose the method failed its check. With La, Al and Y, mean shifts from the blank were 0.37 V off, where predicting no shift gives 0.29, though the three came out in the measured order. From the stack with no layer, which wasn't the check's zero, they were 0.20 V off. The measured values were interpolated or scaled from other doses, and the other elements and quantities are unchecked at this one. No measured shift was compared for Ho.", "limits": "There is no silicon channel, gate metal or fixed charge, and the layer was put at the interface by hand. The potentials have no explicit long-range electrostatics. PET-MAD's energies favour large dipoles more than r²SCAN's do, so it probably exaggerates differences between layers. The slab's free faces can set its gap. The melt's height is fixed by an assumed volume for each oxide, which the added thickness mostly repeats.", "note": "This is one small glass. Its step scatters from glass to glass by 0.6 to 1.2 V, depending on the layer, so only the mean of many is a prediction. A state's shares are as our DFT code divides it among the atoms, and another division would give other shares.", "caution": "Some of these results are doubtful; see the notes after them.", "zero_of_the_shifts": "The blank only adds HfO₂ to HfO₂, which should shift nothing, yet its vacuum step lies 0.41 ± 0.05 V from that of the stack with no layer, for an unknown cause. So the zero of these shifts is unsure by about that much, and those from the blank were mostly more negative than the measured ones.", "threshold_shift_of_all_cells_V": {"mean": -0.715, "standard_error": 0.075, "cells": 128, "mean_from_the_stack_with_no_layer": -0.305}, "r2SCAN": {"vacuum_step_hafnia_less_silica_eV": -0.237, "slab_gap_eV": 4.067, "highest_filled_state_shares": {"O": 0.96, "Si": 0.0, "Hf": 0.04, "Ho": 0.0}, "lowest_empty_state_shares": {"O": 0.63, "Si": 0.13, "Hf": 0.05, "Ho": 0.19}, "threshold_shift_V": -1.161, "largest_force_left_eV_per_angstrom": 0.068, "dopants": {"Ho": {"effective_coordination_number": 5.73, "oxygen_bond_angstrom": 2.276, "share_of_its_oxygens_on_Si": 0.59, "share_of_its_oxygens_on_Hf": 0.51}}, "Si_O_Si_bridges": 36, "oxygens_on_one_Si": 24, "O_O_bonds": 0}, "structure_from_the_learned_potentials": {"cell_angstrom": [10.5, 10.5, 30.0], "elements": "O Si O O O Si Si Si Si O O Si O O Si O O Si O O O Si O O O O O Si Si Si O O O O O Si O Si O Si O O O Si Si O O O Si Si O O Si O Si O O O O O O Si O O Si O O O O O O Si Hf O O Hf O Hf O Hf O O Hf O Hf O O O O O Hf Hf Hf O O Hf O O O Hf O Hf O Hf O O O O Hf Hf Hf Hf O Hf O O O Hf O O O O O Hf O Hf O O O O Hf O O O O Hf O O O O O Hf O O Ho O O O O Ho O O Ho O O O Ho O O Ho Ho O Ho Ho Ho Ho O Ho O O O O Ho O", "tags": "000101101000011110101101111000110100010111000001100111101000011001010111222211211122221111112221221122221111221112222112212122111112211121222211111111111111111111111111111111", "positions_angstrom": [[9.705, 2.914, 5.146], [5.353, 4.503, 6.557], [2.316, 9.972, 5.671], [5.989, 2.548, 9.714], [0.91, 6.389, 7.487], [10.325, 3.236, 15.845], [7.345, 7.972, 12.186], [0.956, 6.766, 5.888], [0.822, 8.986, 9.204], [6.154, 0.969, 7.753], [7.594, 1.298, 5.585], [10.492, 2.656, 8.297], [0.578, 3.699, 7.201], [9.743, 8.623, 9.416], [7.325, 4.047, 12.018], [1.627, 7.612, 9.59], [1.764, 10.024, 10.086], [9.18, 1.547, 5.923], [5.746, 7.528, 12.342], [6.654, 5.392, 6.178], [0.843, 5.043, 11.638], [2.49, 5.183, 11.253], [1.204, 1.643, 8.675], [2.364, 1.698, 11.341], [2.414, 6.326, 17.225], [5.079, 10.164, 10.101], [0.835, 1.993, 16.135], [7.882, 5.614, 7.183], [3.874, 9.891, 6.208], [2.011, 6.292, 8.673], [0.762, 4.637, 15.916], [6.51, 4.746, 10.739], [5.508, 2.968, 6.04], [7.073, 2.465, 12.202], [10.183, 0.298, 5.574], [0.75, 9.684, 6.137], [4.953, 0.424, 5.505], [8.685, 7.377, 9.373], [9.308, 1.839, 7.522], [4.901, 2.514, 14.969], [3.201, 6.595, 11.606], [7.349, 9.456, 12.874], [0.666, 5.363, 5.065], [6.073, 1.426, 6.187], [3.725, 6.947, 6.37], [9.153, 5.271, 6.339], [5.13, 4.514, 8.178], [2.276, 5.021, 9.603], [10.002, 4.737, 10.66], [10.303, 4.247, 5.88], [4.221, 5.457, 5.913], [10.108, 3.464, 9.665], [2.196, 1.146, 9.865], [3.198, 8.946, 13.388], [6.327, 4.023, 9.237], [3.804, 10.355, 7.772], [9.577, 6.057, 9.805], [2.442, 7.147, 5.434], [4.506, 8.368, 6.133], [0.769, 9.697, 7.77], [0.193, 8.203, 5.671], [1.53, 4.992, 17.323], [8.388, 7.156, 13.184], [7.91, 7.113, 7.834], [4.909, 0.551, 8.722], [3.574, 4.176, 11.918], [7.689, 4.542, 8.405], [3.714, 1.608, 9.312], [3.37, 6.848, 7.966], [2.499, 10.276, 17.019], [7.657, 7.742, 10.58], [2.201, 8.088, 14.447], [0.703, 6.564, 24.497], [0.694, 2.561, 22.929], [0.702, 5.087, 23.113], [4.201, 1.31, 24.509], [0.414, 2.991, 19.724], [9.13, 2.55, 18.902], [2.452, 5.413, 24.929], [0.837, 8.152, 20.712], [2.555, 3.773, 17.575], [9.515, 3.629, 14.487], [5.95, 3.973, 23.403], [5.952, 0.161, 24.935], [0.699, 1.306, 24.509], [7.698, 10.34, 23.115], [6.769, 4.762, 13.355], [5.727, 6.666, 20.94], [9.566, 0.732, 18.029], [4.42, 4.049, 14.875], [5.84, 3.152, 19.308], [3.985, 0.324, 20.469], [7.701, 6.562, 24.5], [4.197, 7.81, 22.921], [0.701, 10.342, 23.107], [5.93, 8.077, 19.544], [2.449, 2.603, 24.883], [7.696, 2.563, 22.923], [9.405, 4.454, 21.386], [2.904, 8.32, 17.807], [5.953, 7.852, 24.877], [7.7, 1.311, 24.507], [4.202, 10.338, 23.12], [2.451, 3.971, 23.407], [8.768, 8.825, 16.874], [5.901, 9.413, 21.216], [2.274, 6.573, 20.554], [7.216, 1.581, 18.65], [5.95, 9.224, 23.405], [9.45, 9.227, 23.393], [7.724, 0.105, 17.196], [2.714, 1.746, 17.759], [2.341, 9.58, 21.3], [4.201, 6.557, 24.504], [2.444, 7.855, 24.874], [9.443, 2.607, 24.885], [7.696, 7.812, 22.914], [0.691, 4.875, 20.523], [6.106, 3.974, 17.417], [9.452, 5.418, 24.927], [4.2, 5.086, 23.114], [8.889, 6.241, 15.865], [9.451, 7.858, 24.864], [4.003, 5.536, 20.947], [4.197, 2.559, 22.924], [2.449, 9.224, 23.399], [2.46, 4.14, 21.33], [4.399, 1.735, 18.777], [7.579, 6.808, 19.206], [4.149, 9.375, 19.164], [7.636, 5.47, 20.821], [9.452, 0.163, 24.925], [5.951, 5.411, 24.928], [10.013, 6.678, 20.372], [7.78, 4.034, 19.445], [7.341, 0.353, 20.588], [2.446, 0.161, 24.928], [2.228, 1.037, 19.646], [7.7, 5.09, 23.112], [0.703, 7.812, 22.91], [5.948, 2.604, 24.878], [9.449, 3.975, 23.408], [1.805, 6.584, 14.046], [8.973, 1.481, 20.694], [7.42, 4.397, 15.692], [0.884, 8.918, 14.84], [5.956, 6.305, 15.436], [9.162, 3.363, 16.988], [1.006, 8.376, 18.632], [4.166, 10.175, 15.207], [5.735, 1.46, 20.802], [4.8, 1.421, 13.678], [7.345, 0.945, 13.787], [6.252, 9.845, 15.829], [4.406, 4.671, 19.255], [9.847, 9.458, 21.192], [9.46, 7.077, 18.112], [4.728, 7.296, 18.103], [6.501, 2.382, 15.265], [0.554, 1.047, 21.079], [3.951, 8.601, 11.327], [3.288, 8.179, 15.744], [4.532, 5.364, 17.049], [7.488, 7.874, 15.195], [4.797, 5.719, 13.378], [4.536, 2.22, 11.395], [8.734, 0.576, 15.426], [10.182, 5.787, 14.035], [5.98, 4.203, 21.248], [3.992, 1.718, 16.069], [8.914, 4.459, 11.831], [7.227, 9.57, 18.987], [0.158, 10.332, 16.295], [0.408, 5.273, 18.451]]}, "structure_after_r2SCAN": {"cell_angstrom": [10.5, 10.5, 30.0], "elements": "O Si O O O Si Si Si Si O O Si O O Si O O Si O O O Si O O O O O Si Si Si O O O O O Si O Si O Si O O O Si Si O O O Si Si O O Si O Si O O O O O O Si O O Si O O O O O O Si Hf O O Hf O Hf O Hf O O Hf O Hf O O O O O Hf Hf Hf O O Hf O O O Hf O Hf O Hf O O O O Hf Hf Hf Hf O Hf O O O Hf O O O O O Hf O Hf O O O O Hf O O O O Hf O O O O O Hf O O Ho O O O O Ho O O Ho O O O Ho O O Ho Ho O Ho Ho Ho Ho O Ho O O O O Ho O", "tags": "000101101000011110101101111000110100010111000001100111101000011001010111222211211122221111112221221122221111221112222112212122111112211121222211111111111111111111111111111111", "positions_angstrom": [[9.705, 2.914, 5.146], [5.353, 4.503, 6.557], [2.316, 9.972, 5.671], [6.015, 2.547, 9.649], [0.91, 6.389, 7.487], [9.774, 3.396, 15.511], [7.055, 8.158, 11.927], [0.956, 6.766, 5.888], [0.808, 9.003, 9.2], [6.154, 0.969, 7.753], [7.594, 1.298, 5.585], [10.492, 2.656, 8.297], [0.578, 3.699, 7.201], [9.745, 8.649, 9.432], [7.178, 4.174, 11.941], [1.661, 7.648, 9.574], [1.784, 10.034, 10.054], [9.18, 1.547, 5.923], [5.472, 7.693, 12.027], [6.654, 5.392, 6.178], [0.724, 4.989, 11.56], [2.347, 5.177, 11.224], [1.204, 1.643, 8.675], [2.344, 1.722, 11.31], [1.811, 6.611, 16.757], [5.02, 10.156, 10.075], [0.304, 2.197, 15.902], [7.882, 5.614, 7.183], [3.874, 9.891, 6.208], [2.011, 6.292, 8.673], [0.2, 4.82, 15.499], [6.35, 4.834, 10.658], [5.508, 2.968, 6.04], [6.825, 2.628, 12.114], [10.183, 0.298, 5.574], [0.75, 9.684, 6.137], [4.953, 0.424, 5.505], [8.65, 7.433, 9.328], [9.308, 1.839, 7.522], [4.595, 2.668, 14.758], [2.999, 6.605, 11.603], [7.056, 9.607, 12.654], [0.666, 5.363, 5.065], [6.073, 1.426, 6.187], [3.725, 6.947, 6.37], [9.153, 5.271, 6.339], [5.13, 4.514, 8.178], [2.21, 5.007, 9.569], [9.909, 4.761, 10.581], [10.303, 4.247, 5.88], [4.221, 5.457, 5.913], [10.036, 3.464, 9.628], [2.21, 1.169, 9.845], [2.714, 9.161, 12.993], [6.315, 4.029, 9.207], [3.804, 10.355, 7.772], [9.543, 6.116, 9.759], [2.442, 7.147, 5.434], [4.506, 8.368, 6.133], [0.769, 9.697, 7.77], [0.193, 8.203, 5.671], [0.957, 5.268, 16.883], [8.03, 7.324, 12.945], [7.91, 7.113, 7.834], [4.909, 0.551, 8.722], [3.479, 4.203, 11.816], [7.689, 4.542, 8.405], [3.71, 1.642, 9.262], [3.37, 6.848, 7.966], [1.997, 10.525, 16.587], [7.516, 7.88, 10.378], [1.617, 8.406, 14.053], [0.01, 6.969, 23.95], [0.002, 2.967, 22.382], [0.01, 5.492, 22.567], [3.508, 1.715, 23.963], [-0.197, 3.343, 19.315], [8.478, 2.936, 18.583], [1.76, 5.818, 24.383], [0.156, 8.558, 20.161], [2.017, 4.077, 17.114], [8.958, 3.733, 14.166], [5.258, 4.378, 22.856], [5.26, 0.567, 24.389], [0.006, 1.712, 23.962], [7.006, 10.745, 22.568], [6.634, 4.965, 13.222], [5.09, 7.06, 20.447], [8.939, 1.058, 17.759], [4.233, 4.22, 14.546], [5.169, 3.498, 18.892], [3.362, 0.674, 19.986], [7.009, 6.968, 23.953], [3.505, 8.216, 22.375], [0.008, 10.747, 22.561], [5.308, 8.456, 19.042], [1.757, 3.009, 24.337], [7.003, 2.968, 22.377], [8.72, 4.821, 20.838], [2.302, 8.596, 17.37], [5.261, 8.258, 24.33], [7.008, 1.716, 23.961], [3.509, 10.743, 22.574], [1.758, 4.376, 22.861], [8.204, 9.128, 16.488], [5.225, 9.794, 20.704], [1.664, 7.051, 19.945], [6.592, 1.954, 18.261], [5.258, 9.63, 22.858], [8.757, 9.633, 22.847], [7.165, 0.518, 16.808], [2.103, 2.037, 17.273], [1.633, 9.978, 20.77], [3.509, 6.963, 23.958], [1.752, 8.261, 24.328], [8.751, 3.012, 24.339], [7.004, 8.218, 22.368], [0.034, 5.246, 20.041], [5.447, 4.255, 17.006], [8.759, 5.823, 24.381], [3.508, 5.492, 22.568], [8.342, 6.471, 15.585], [8.759, 8.263, 24.318], [3.345, 5.975, 20.418], [3.505, 2.964, 22.378], [1.757, 9.629, 22.853], [1.814, 4.595, 20.797], [3.769, 2.06, 18.38], [6.952, 7.186, 18.706], [3.51, 9.681, 18.72], [6.962, 5.867, 20.306], [8.76, 0.568, 24.378], [5.258, 5.816, 24.381], [9.379, 7.048, 19.87], [7.108, 4.435, 18.941], [6.716, 0.714, 20.143], [1.754, 0.566, 24.382], [1.569, 1.352, 19.111], [7.008, 5.495, 22.565], [0.01, 8.217, 22.364], [5.255, 3.009, 24.332], [8.756, 4.38, 22.862], [1.037, 6.962, 13.68], [8.326, 1.872, 20.333], [6.924, 4.62, 15.467], [0.426, 9.391, 14.468], [5.46, 6.597, 15.063], [8.624, 3.621, 16.65], [0.301, 8.769, 18.046], [3.638, 10.392, 14.821], [5.111, 1.818, 20.385], [4.573, 1.591, 13.445], [6.962, 1.051, 13.598], [5.772, 10.111, 15.351], [3.768, 5.057, 18.766], [9.147, 9.838, 20.645], [8.853, 7.372, 17.642], [4.138, 7.615, 17.619], [6.155, 2.45, 15.208], [-0.085, 1.389, 20.553], [3.61, 8.658, 11.104], [2.739, 8.418, 15.324], [3.945, 5.683, 16.598], [7.013, 8.158, 14.856], [4.664, 5.876, 13.102], [4.484, 2.347, 11.307], [8.358, 0.846, 15.145], [9.614, 5.938, 13.763], [5.308, 4.595, 20.741], [3.498, 1.929, 15.691], [8.755, 4.577, 11.698], [6.592, 9.945, 18.514], [-0.368, 10.488, 16.13], [-0.184, 5.578, 17.984]]}, "notes_on_the_results": {"known_limit": "Where our DFT code holds a lanthanide's 4f shell in the core, it uses pslibrary's PAW files with an added f projector. That projector was set by agreement with VASP, so a repeat in VASP isn't wholly independent. "}, "run_times": ["melt and quench of 2 cells with the learned potential PET-MAD, 64 runs (174 atoms): 2,765 to 5,926 s each on 4 vCPUs (AMD EPYC, Intel Xeon).", "r²SCAN relaxation in our DFT code, 128 runs (174 atoms): 174 to 1,104 s each on 16 vCPUs (AMD EPYC, Intel Xeon).", "HSE06 single point in our DFT code, 4 runs (174 atoms): 585 to 1,023 s each on 16 vCPUs (AMD EPYC, Intel Xeon)."]}